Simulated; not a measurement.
{"formula": "MnNiP", "space_group": "P2_1/m", "property": "magnetic ground state among collinear orders", "method": {"name": "r²SCAN", "program": "dft", "known_error": "On metals of V to Ni other than oxides and halides in our tests, it told rightly whether a magnet has a net moment or is an antiferromagnet in 82 of 96, made strong magnets' net moments 14% too large on average, and gave moments to 13 of 22 that have no magnetic order. Its competing phases and elements may have used any of our builds. Put on one zero, their energies agreed within 0.13 meV per atom in nine of ten, but about one magnetic run in fifty ended in another state."}, "notes": ["The moments are spins alone, and a site's is that within a sphere whose radius is about 0.4 of its atom's shortest bond.", "A label such as Mn1 counts that element's sites, in the structure's order.", "Plain r²SCAN's moments in the antiferromagnetic metals that we tested were about right where the measured ones are large, but 1 to 2 μB too high where those are about 2 μB or less. Plain r²SCAN also gives moments, small or large, to many metals that have no magnetic order.", "r²SCAN's large moments on Mn made several metals' volumes over 5% too large in our tests."], "caution": "Some of these results are doubtful; see the notes after them.", "structure": {"cell": {"a": 5.879, "b": 3.573, "c": 10.318, "beta": 90.05}, "sites": [["Mn", "2e", 0.0301, 0.25, 0.1163], ["Mn", "2e", 0.1426, 0.25, 0.4193], ["Mn", "2e", 0.5194, 0.25, 0.2143], ["Ni", "2e", 0.1443, 0.25, 0.713], ["Ni", "2e", 0.5153, 0.25, 0.5882], ["Ni", "2e", 0.6476, 0.25, 0.96], ["P", "2e", 0.2659, 0.25, 0.9169], ["P", "2e", 0.7357, 0.25, 0.4125], ["P", "2e", 0.7711, 0.25, 0.7504]], "relaxed_in": "r²SCAN", "starting_structure": "a calculated one from the Alexandria database"}, "values": {"magnetic_order": "antiferromagnetic", "kind_of_order_is_decided_in_this_method": true, "net_moment_μB_per_formula_unit": 0.0, "site_moments_μB": {"Mn1": [3.53, -3.53], "Mn2": [3.51, -3.51], "Mn3": [3.41, -3.41], "P1": [0.07, -0.07], "P2": [0.04, -0.04]}, "list_of_orders": [{"order": "the ground state's order (spins opposed in none of the Mn1–Mn1 pairs at 2.99 Å, all of the Mn2–Mn2 pairs at 3.01 Å, all of the Mn2–Mn3 pairs at 3.09 Å and all of the Mn1–Mn3 pairs at 3.10 Å)", "energy_meV_per_magnetic_atom": -53}, {"order": "spins opposed in all of the Mn1–Mn1 pairs at 2.99 Å, all of the Mn2–Mn2 pairs at 3.01 Å, all of the Mn2–Mn3 pairs at 3.09 Å and none of the Mn1–Mn3 pairs at 3.10 Å", "energy_meV_per_magnetic_atom": -50}, {"order": "spins opposed in all of the Mn1–Mn1 pairs at 2.99 Å, all of the Mn2–Mn2 pairs at 3.01 Å, half of the Mn2–Mn3 pairs at 3.09 Å and half of the Mn1–Mn3 pairs at 3.10 Å", "energy_meV_per_magnetic_atom": -49}, {"order": "parallel spins", "energy_meV_per_magnetic_atom": 0}]}, "ground_state": {"method": "r²SCAN", "program": "dft", "energy_above_hull_meV_per_atom": 0}, "notes_on_the_results": {"notes": ["By their coarse meshes of k-points, the list's energies can be several meV off.", "Spins are opposed in all of the Mn2–Mn2 pairs at 2.96 Å and in none of the Mn1–Mn1 pairs at 3.01 Å.", "This is the lowest state found from 46 collinear starts. The list's distances and energies, per Mn, are from rougher runs with fewer k-points, on the structure relaxed from parallel spins. With the two compared states relaxed and with the full k-points, this state lies 68 meV per Mn below parallel spins. The list leaves out further states, from −48 up.", "By our own fit to the orders' energies, the couplings compete. So a non-collinear order, which this search leaves out, may be lower."]}}